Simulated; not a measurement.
{"property": "how strain changes a point defect's energies", "host": "rock-salt TiC", "formula": "TiC", "defect": "Ag on a site of Ti", "symbol": "Ag_Ti", "method": "Plane-wave PAW DFT, in a supercell of 128 sites with 6×6×6 k-points, Methfessel–Paxton smearing of 0.2 eV and the defect's own symmetry, at 0 K and without vibrations, dispersion or spin–orbit coupling. It started on that site and was rattled and relaxed, and no other site was searched. PBEsol relaxed the atoms to 0.005 eV/Å without strain, and to 0.01 at each strain of the series. r²SCAN and RPBE each moved the atoms again, without strain. Each method has its own lattice and elastic constants, and its cutoff's middle is 390 eV in PBEsol, 450 eV in r²SCAN and 390 eV in RPBE. Each relaxed cell was searched for lower electronic states of that symmetry. A strained one starts from the unstrained structure and magnetic order, so another form may come lower under strain. Dipoles come from the stress less the perfect supercell's, averaged over the defect's own symmetry.", "known_error": "On about 4×4×4 k-points the main method (PBEsol, or RPBE in Fe, Co and Ni) missed 63 measured volumes of solutes and vacancies in elemental metals by just over 25% of their mean size on average, with every clear sign right, which narrowly fails a mark that was set beforehand. It was worst in iron and for both vacancies that were checked, whose contractions came out about twice the measured ones. No compound was checked. The series' departures from straight lines depend on the k-mesh, and are unsure.", "definitions": "Strain and stress are positive in tension. The conventional cell's a lies along x and its b in the plane of x and y, and tensors are listed as xx, yy, zz, yz, xz and xy. The elastic dipole is minus the formation energy's slope in the strain, with the atoms' chemical potentials fixed. The relaxation volume is that energy's slope in the pressure, where 1 Å³ is 6.24 meV/GPa. It's the crystal's change of volume at a fixed number of sites. An atom's listed neighbours are only its nearest, and may leave out bonds that are over about a tenth longer. Under biaxial strain the crystal is a film on the named plane with a free face, and under uniaxial stress a bar along the named direction with free sides, both by linear elasticity.", "notes": [], "host_crystal": {"space_group": "Fm-3m", "a_b_c_Å": {"PBEsol": [4.293, 4.293, 4.293], "r²SCAN": [4.327, 4.327, 4.327], "RPBE": [4.359, 4.359, 4.359]}, "volume_per_atom_Å3": {"PBEsol": 9.89, "r²SCAN": 10.13, "RPBE": 10.36}, "bulk_modulus_GPa": {"PBEsol": 268, "r²SCAN": 263, "RPBE": 238}, "elastic_constants_in_PBEsol_GPa": {"C11": 556, "C12": 124, "C44": 173}}, "structure_in_PBEsol": {"point_group_within_0.04_Å": "m-3m", "in_words": "One Ag has 6 C at 2.20 Å, and lies on a site of Ti, which in the perfect crystal has 6 neighbours at a mean 2.15 Å.", "nearest_atoms_Å": ["Ag 0.00 0.00 0.00", "C 2.20 0.00 0.00", "C 0.00 0.00 -2.20", "C 0.00 0.00 2.20", "C 0.00 -2.20 0.00", "C 0.00 2.20 0.00", "C -2.20 0.00 0.00"]}, "Bader_charges_and_volumes_in_PBEsol": "Ag +0.52 e and 12.5 Å³; the perfect host's C -1.66 e and 11.8 Å³; the perfect host's Ti +1.66 e and 8.0 Å³", "elastic_dipole_eV": {"PBEsol": [5.3, 5.3, 5.3, 0.0, 0.0, 0.0], "r²SCAN": [5.4, 5.4, 5.4, 0.0, 0.0, 0.0], "RPBE": [5.6, 5.6, 5.6, 0.0, 0.0, 0.0]}, "relaxation_volume_Å3": {"PBEsol": 3.1, "r²SCAN": 3.3, "RPBE": 3.8}, "slopes_of_the_formation_energy": {"meV_per_%_of_biaxial_strain": {"(0 0 1)": {"PBEsol": -82, "r²SCAN": -81, "RPBE": -85}}, "meV_per_%_of_strain_under_uniaxial_stress": {"[1 0 0]": {"PBEsol": -33, "r²SCAN": -33, "RPBE": -34}}}, "agreement_of_the_methods": "Each of the defect's volumes and slopes has 3 methods. Of the 3 that aren't close to zero, they agree on every sign, and their range is a median 4% of the largest size.", "series_in_PBEsol": {"hydrostatic_pressure": {"volume_change_%": [-1.5, 0.0, 1.5], "pressure_GPa": [4.15, 0.0, -3.89], "defect": {"change_in_formation_energy_meV": [79, 0, -78], "mean_distance_from_Ag_to_its_6_nearest_C_Å": [2.191, 2.203, 2.215]}}, "biaxial_strain_on_(0 0 1)": {"strain_%": [-2.0, -1.0, 0.0, 1.0, 2.0], "stress_GPa": [-14.02, -6.61, 0.0, 5.9, 11.16], "volume_change_per_unit_strain": 1.55, "defect": {"change_in_formation_energy_meV": [169, 83, 0, -81, -166], "mean_distance_from_Ag_to_its_6_nearest_C_Å": [2.18, 2.191, 2.203, 2.217, 2.233]}}, "uniaxial_stress_along_[1 0 0]": {"strain_%": [-1.0, 0.0, 1.0], "stress_GPa": [-5.38, 0.0, 4.84], "volume_change_per_unit_strain": 0.64, "defect": {"change_in_formation_energy_meV": [34, 0, -33], "mean_distance_from_Ag_to_its_6_nearest_C_Å": [2.198, 2.203, 2.209]}}}, "run_times": ["PBEsol relaxation, in the DFT code (128 atoms): 40 s on 32 vCPUs (Intel Xeon).", "PBEsol relaxation and search for lower states of the perfect supercell, in the DFT code (128 atoms): 54 s on 32 vCPUs (AMD EPYC).", "PBEsol relaxation and search for lower states, in the DFT code (128 atoms): 196 s on 32 vCPUs (Intel Xeon).", "PBEsol relaxations and searches for lower states under strain of the perfect supercell, in the DFT code, 3 runs (128 atoms): 163 to 793 s each on 32 vCPUs (AMD EPYC).", "PBEsol relaxations and searches for lower states under strain, in the DFT code, 3 runs (128 atoms): 493 to 2,368 s each on 32 vCPUs (Intel Xeon).", "r²SCAN relaxation and search for lower states of the perfect supercell, in the DFT code (128 atoms): 128 s on 32 vCPUs (AMD EPYC).", "r²SCAN relaxation and search for lower states, in the DFT code (128 atoms): 345 s on 32 vCPUs (AMD EPYC).", "RPBE relaxation and search for lower states of the perfect supercell, in the DFT code (128 atoms): 79 s on 32 vCPUs (AMD EPYC).", "RPBE relaxation and search for lower states, in the DFT code (128 atoms): 183 s on 32 vCPUs (Intel Xeon)."]}